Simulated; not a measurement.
{"formula": "Zn2BeO3", "space_group": "Imm2", "property": "point defect", "of": {"defect": "N on O's site", "site": ["O", "4d", 0, 0.1483, 0.2114]}, "method": {"name": "r²SCAN supercell at one k-point, searched from several starting structures in PBEsol, corrected for its size, and set against HSE06's band edges", "program": "VASP 6.6.1, with our DFT code for the band edges and the permittivity, and pydefect 0.10.1 for the correction", "known_error": "Twenty-four acceptors' levels were 0.26 eV from measured ones on average, and mostly too deep; formation energies were 0.5 eV off for Schottky and Frenkel pairs, nearly all in halides, and a like calculation of neutral oxygen vacancies was 0.8 eV off."}, "notes": ["The remaining notes are on the crystal's structure and ground state.", "The gap of an oxide of Zn, Cd, In or tetravalent Sn in r²SCAN is often half the real one."], "caution": "Some of these results are doubtful; see the notes after them.", "values": {"host_band_gap_eV": 3.57, "stable_charges": null, "transition_levels": [{"charges": "+2/+1", "above_valence_band_eV": null, "below_conduction_band_eV": null}, {"charges": "+1/0", "above_valence_band_eV": null, "below_conduction_band_eV": null}, {"charges": "0/-1", "above_valence_band_eV": 2.05, "below_conduction_band_eV": 1.52}], "formation_energy_with_fermi_level_at_valence_band_top_eV": {"+3": 1.93, "+2": 1.55, "+1": null, "0": 2.55, "-1": 4.61}, "formation_energy_with_fermi_level_in_mid_gap_eV": 2.55, "growth_for_these_energies": {"favours_the_defect": "most", "chemical_potentials_from_elements_at_0_K_eV": {"N": -1.03, "O": -3.27}, "in_equilibrium_with": ["the phases into which the crystal would decompose, in its place", "N₂ gas at 1000 K and 1 bar", "elemental Zn", "solid ZnO from the Materials Project"]}, "unpaired_electrons": {"+2": 1, "+1": 0, "0": 1, "-1": 0}, "capture_of_a_carrier": {"charge_before": -1, "captures": "hole", "zero_phonon_line_eV": 2.05, "relaxation_energy_eV": 0.65, "mean_phonon_energy_meV": 69, "huang_rhys_factor": 9.4, "classical_barrier_to_nonradiative_capture_eV": 0.76, "emission_peak_if_radiative_eV": 1.4, "emission_width_at_300_K_eV": 0.53}}, "structure": {"cell": {"a": 2.985, "b": 9.104, "c": 4.371}, "sites": [["Zn", "4d", 0, 0.3382, 0], ["Be", "2a", 0, 0, 0.0028], ["O", "2b", 0, 0.5, 0.298], ["O", "4d", 0, 0.1483, 0.2114]], "relaxed_in": "r²SCAN", "starting_structure": "a calculated one from the Alexandria database"}, "ground_state": {"method": "r²SCAN", "program": "our DFT code", "energy_above_hull_meV_per_atom": 64, "magnetic_order": "none"}, "notes_on_the_results": {"notes": ["Charges from +3 to −1 were calculated, in a supercell of 96 atoms whose images lie 10.6 Å apart. There, at one mean-value k-point, away from Γ, VASP relaxed 17 defect structures with PBEsol, and then, with r²SCAN, the best at each charge that the defect held. A relaxation stops, often at its first step in the second functional, once it is predicted to gain under 4 meV more in the first or 8 meV in the second, and that gain is counted. One that runs out of steps may have up to 50 meV left. The size correction (after Kumagai and Oba) uses a static permittivity of 8.0 to 10.5 by axis. Of two sites it is on the one that is lowest at a charge of −1, by 0.03 eV in PBEsol. Its other charges were started only there, and on another site its levels may differ.", "Aligned by the mean electrostatic potential, HSE06's valence-band top lies 0.93 eV below r²SCAN's, and its conduction-band bottom 0.32 eV above r²SCAN's, whose gap is 2.33 eV with the supercell's settings. Unless it is said below, a deep level stays put while those edges move, so its depth changes by that edge's shift.", "At a charge of −1, it has 1 Be at 1.61 Å and 3 Zn at 1.90 Å, where O had 1 Be at 1.63 Å and 3 Zn at 1.96 Å. At a charge of 0, with one unpaired electron and 56% of the atoms' spin on one N, it has 1 Be at 1.67 Å and 3 Zn at 1.94 to 1.98 Å, where O had 1 Be at 1.63 Å and 3 Zn at 1.96 Å. At a charge of +2, with one unpaired electron and 75% of the atoms' spin on one N and one O, it has 1 O at 1.41 Å, 1 Be at 1.74 Å and 2 Zn at 2.04 to 2.10 Å, where O had 1 Be at 1.63 Å and 3 Zn at 1.96 Å (of which 1 Zn is now 2.50 Å away), and lies 0.5 Å off the site, and one O atom has moved 0.9 Å towards the defect's site.", "These energies put the crystal 64 meV per atom above its competing phases of other formulas, so it is taken as level with them, which narrows the chemical potentials' range or fixes them.", "At a charge of −1 the defect can capture a hole from the valence-band top, which frees 2.05 eV. The atoms then move, by 1.6 amu^½ Å in mass-weighted distance, and give 0.65 eV to phonons, so the emission peaks at 1.40 eV. Of that relaxation, 0.29 eV is the correction for the cell's size, mostly for the ions' polarisation beyond it. The motion and its forces are only those within the cell. By the forces that set off that motion, the phonons' mean energy is 69 meV, and so the Huang–Rhys factor is 9.4. That makes the band 0.50 eV wide at half its height in the cold, and 0.53 eV at 300 K. The two states' parabolas cross 0.76 eV up, which is the classical barrier to capture without light. Any error in HSE06's gap passes into these energies. Stiff modes rule the phonons' mean energy, so the Huang–Rhys factor is a lower bound. In our tests in GaN, this method's emission peaks were 0.15 to 0.9 eV too low.", "The closed shell at a charge of +1 came out unstable beside a stable open one, from whose structure it wasn't started. So a lower form or spin of it may have been missed, and its energy and levels aren't settled.", "These numbers aren't settled, and are only for information. The charges that came out stable are +2, 0 and −1. With the Fermi level at the valence-band top, the formation energy came out at 2.19 eV at a charge of +1. Counted from the valence-band top, the runs put the level (+2/0) at 0.50 eV.", "N₂ and O₂ are taken as no richer than at 1000 K and 1 bar, and all else is at 0 K. No growth is in equilibrium with so unstable a crystal. Its own atoms' chemical potentials are on average 0.06 eV higher than those that are used, and one element's may be many times that, which would shift the formation energies, but not the levels.", "At a charge of +3, where it isn't stable, the last carriers may be the band's own, which only so small a cell holds near the defect. The size correction reaches 1.8 eV, so the energy at a charge of +3 is less sure. Its structure at a charge of +1 isn't described here, and may differ by bonds that are broken or made. Only the nearest neighbours are listed, so longer bonds may be left out. HSE06 often makes so wide a gap too narrow, by a few tenths of an eV or, in the widest, by over 2 eV, so levels may lie further from one edge or both than is given, and one just inside the true gap may be missed. The edges' error also passes into the formation energies of charged states, and of those with a shallow or localised carrier."]}, "run_times": {"this_property": ["Our DFT code, r²SCAN single point (6 atoms, 144 k-points): 5 s on 4 vCPUs (Intel Xeon 6975P-C).", "Our DFT code, HSE06 single point (6 atoms, 144 k-points): 10 s on 16 vCPUs (AMD EPYC).", "Our DFT code, r²SCAN single point with band energies (6 atoms, 384 k-points, bands at 4 k-points): 4 s on 4 vCPUs (AMD EPYC).", "Our DFT code, r²SCAN DFPT Γ-point phonons, permittivity and Born charges with their ground state (6 atoms, 243 k-points, further k-points of its own for the field's response): 36 s on 4 vCPUs (Intel Xeon 6975P-C).", "pydefect, finite-size charge corrections, 20 runs: 2 to 3 s each on 4 vCPUs (AMD EPYC), summing to 52 s.", "Its runs, timed or not, include those on the perfect crystal, and any on an element, but not those behind its hull of competing phases."]}}